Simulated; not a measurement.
{"formula": "Bi2ScGaO6", "space_group": "P2_1/c", "property": "refractive index and optical absorption", "method": {"name": "r²SCAN with spin–orbit coupling, by independent particles, with the shift that would give HSE06's gap without the coupling, and without excitons, local fields or phonons", "program": "dft", "known_error": "In our tests it missed 15 measured gaps of compounds of Tl, Pb or Bi by 0.4 eV on average, mostly too low, and eight refractive indices were 4% too high."}, "notes": ["Each transition is smeared by 0.1 eV, which limits how well an onset is placed.", "The remaining notes are on the crystal's structure and ground state.", "With spin–orbit coupling a gap in r²SCAN is usually too narrow, so it needn't be nearer the real one than the gap without."], "values": {"refractive_index_at_long_wavelengths": 2.48, "electronic_permittivity": 6.16, "refractive_index_at_589_nm": 2.62, "refractive_index_at_589_nm_by_polarisation": {"along b": 2.58, "nearly perpendicular to the ab plane": 2.63, "at 8° from a": 2.65}, "birefringence_at_long_wavelengths": 0.056, "birefringence_at_589_nm": 0.066, "abbe_number": 14, "onset_of_direct_absorption_at_1_per_μm_eV": 3.46, "onset_above_band_gap_eV": 0.12, "onset_of_direct_absorption_at_10_per_μm_eV": 3.67, "direct_absorption_at_589_nm_per_μm": 0, "efficiency_of_an_ideal_solar_cell_0.5_μm_thick_by_direct_absorption_percent": 1.3}, "structure": {"cell": {"a": 5.471, "b": 5.72, "c": 9.592, "beta": 124.7}, "sites": [["Bi", "4e", 0.2405, 0.0448, 0.749], ["Sc", "2a", 0, 0, 0], ["Ga", "2d", 0.5, 0, 0.5], ["O", "4e", 0.1511, 0.1905, 0.4528], ["O", "4e", 0.2667, 0.7036, 0.4514], ["O", "4e", 0.3575, 0.0289, 0.2571]], "relaxed_in": "r²SCAN", "starting_structure": "a calculated one from the Alexandria database"}, "ground_state": {"method": "r²SCAN", "program": "dft", "energy_above_hull_meV_per_atom": 57, "magnetic_order": "none"}, "notes_on_the_results": {"notes": ["Every transition is moved up by 0.64 eV, which without the coupling would make the least direct gap 4.06 eV, as in HSE06. The coupling narrows r²SCAN's least direct gap by 0.60 eV, to 2.82 eV, which the shift makes 3.46 eV. It narrows r²SCAN's band gap by 0.58 eV, and the same change turns the 3.93 eV in HSE06 into 3.34 eV.", "Some polarisation reaches 1 per μm at 3.46 eV, and at 3.58 eV all of them do, a spread of 0.12 eV. The first polarisation lies perpendicular to the ab plane and the last along b, 90° apart.", "Up to 10 eV, the mean ε₂, smoothed, has peaks of 5.4 at 4.0 eV, 8.2 at 5.4 eV and 8.2 at 7.0 eV.", "Without the coupling, by the same functional and shift, absorption would reach 1 per μm at 4.08 eV, which is 0.15 eV above its band gap of 3.93 eV; the spread between polarisations would be 0.17 eV; the index at 589 nm would be 2.50; the Abbe number would be 19.9; a film's efficiency would be 0.0%.", "The remaining notes are on the crystal's structure and ground state.", "Without spin–orbit coupling, a wide gap in r²SCAN of an oxide of Bi is typically within about 10% of the measured edge of absorption."]}, "run_times": {"this_property": ["r²SCAN single point (20 atoms, 36 k-points): 10 s on 4 vCPUs (AMD EPYC).", "HSE06 single point with band energies (20 atoms, 24 k-points, bands at 7 k-points): 30 s on 16 vCPUs (AMD EPYC).", "r²SCAN+SOC single point with band energies (20 atoms, 36 k-points, with a search for the band edges over many further k-points): 16 s on 16 vCPUs (AMD EPYC).", "r²SCAN+SOC single point with independent-particle optics (20 atoms, 54 k-points, 1,458-point k-mesh for the optics, 132 empty bands): 40 min on 32 vCPUs (AMD EPYC).", "r²SCAN single point with independent-particle optics (20 atoms, 54 k-points, 1,458-point k-mesh for the optics, 66 empty bands): 4.3 min on 16 vCPUs (AMD EPYC).", "r²SCAN single point with independent-particle optics (20 atoms, 72 k-points, 66 empty bands): 6.9 min on 4 vCPUs (AMD EPYC).", "Together these used 23 vCPU-hours."]}}